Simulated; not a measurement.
{"formula": "SrV3(BO3)4", "space_group": "P1", "property": "infrared spectrum", "method": {"name": "PBEsol+U (U = 2.4 eV on V), from the harmonic vibrations at Γ and the Born charges", "program": "dft", "known_error": "In our tests of r²SCAN on 200 measured infrared and Raman lines of 41 crystals, half of the frequencies were within 1.6% and nine in ten within 7%, soft ones worst, but no intensity was compared with a measurement; none of those tests was on a magnet or was in PBEsol+U."}, "notes": ["By symmetry, the optical modes are 57A, seen in both Raman and infrared spectra.", "Only a few kinds of bond are examined in naming a mode's motion, so it may also stretch others.", "The lines are at their harmonic, transverse frequencies. Stability away from Γ wasn't calculated. Intensities are areas, averaged over directions and for a mole of the formula as it's written. A relative one has the largest as 100. Only the main shares of the kinetic energy are given.", "The remaining notes are on the crystal's structure and ground state.", "In our tests on oxides, the gap in r²SCAN with a U missed measured ones by 0.5 eV on average, and was about as often too wide as too narrow.", "r²SCAN+U can choose the wrong magnetic order, or give one to a crystal that really has none.", "With a U, an order of the d orbitals can distort a crystal far more than it really does."], "caution": "The crystal's structure or ground state is in some doubt; see the notes after the results.", "values": {"infrared_active_lines": 57, "strongest_line_cm-1": 1084, "its_intensity_km_per_mol": 4893, "total_intensity_km_per_mol": 28825, "highest_polar_longitudinal_frequency_cm-1": 1357, "lines": [{"frequency_cm-1": 78, "symmetry": "A", "relative_intensity": 0, "raman_active": true, "kinetic_energy": "Sr 49%, O 37%"}, {"frequency_cm-1": 99, "symmetry": "A", "relative_intensity": 0, "raman_active": true, "kinetic_energy": "Sr 59%, O 24%"}, {"frequency_cm-1": 103, "symmetry": "A", "relative_intensity": 0, "raman_active": true, "kinetic_energy": "Sr 59%, O 26%"}, {"frequency_cm-1": 149, "symmetry": "A", "relative_intensity": 3, "raman_active": true, "kinetic_energy": "O 59%, V 29%"}, {"frequency_cm-1": 158, "symmetry": "A", "relative_intensity": 0, "raman_active": true, "kinetic_energy": "O 45%, V 45%"}, {"frequency_cm-1": 167, "symmetry": "A", "relative_intensity": 1, "raman_active": true, "kinetic_energy": "O 46%, V 42%"}, {"frequency_cm-1": 174, "symmetry": "A", "relative_intensity": 1, "raman_active": true, "kinetic_energy": "O 69%, V 22%"}, {"frequency_cm-1": 185, "symmetry": "A", "relative_intensity": 1, "raman_active": true, "kinetic_energy": "O 72%, V 16%"}, {"frequency_cm-1": 195, "symmetry": "A", "relative_intensity": 0, "raman_active": true, "kinetic_energy": "O 70%, V 21%"}, {"frequency_cm-1": 205, "symmetry": "A", "relative_intensity": 3, "raman_active": true, "kinetic_energy": "O 66%, V 24%"}, {"frequency_cm-1": 226, "symmetry": "A", "relative_intensity": 0, "raman_active": true, "kinetic_energy": "O 66%, V 19%"}, {"frequency_cm-1": 230, "symmetry": "A", "relative_intensity": 0, "raman_active": true, "kinetic_energy": "O 61%, V 29%"}, {"frequency_cm-1": 233, "symmetry": "A", "relative_intensity": 0, "raman_active": true, "kinetic_energy": "O 64%, V 24%"}, {"frequency_cm-1": 248, "symmetry": "A", "relative_intensity": 4, "raman_active": true, "kinetic_energy": "O 57%, V 30%"}, {"frequency_cm-1": 260, "symmetry": "A", "relative_intensity": 2, "raman_active": true, "kinetic_energy": "O 77%, V 16%"}, {"frequency_cm-1": 265, "symmetry": "A", "relative_intensity": 5, "raman_active": true, "kinetic_energy": "O 70%, V 23%"}, {"frequency_cm-1": 271, "symmetry": "A", "relative_intensity": 12, "raman_active": true, "kinetic_energy": "O 65%, V 19%"}, {"frequency_cm-1": 277, "symmetry": "A", "relative_intensity": 3, "raman_active": true, "kinetic_energy": "O 64%, V 28%"}, {"frequency_cm-1": 291, "symmetry": "A", "relative_intensity": 0, "raman_active": true, "kinetic_energy": "O 52%, V 40%"}, {"frequency_cm-1": 296, "symmetry": "A", "relative_intensity": 10, "raman_active": true, "kinetic_energy": "O 62%, V 29%"}, {"frequency_cm-1": 307, "symmetry": "A", "relative_intensity": 8, "raman_active": true, "kinetic_energy": "O 75%, V 18%"}, {"frequency_cm-1": 320, "symmetry": "A", "relative_intensity": 5, "raman_active": true, "kinetic_energy": "O 80%"}, {"frequency_cm-1": 334, "symmetry": "A", "relative_intensity": 1, "raman_active": true, "kinetic_energy": "O 90%", "motion": "turns BO₃ groups"}, {"frequency_cm-1": 352, "symmetry": "A", "relative_intensity": 0, "raman_active": true, "kinetic_energy": "O 91%", "motion": "turns BO₃ groups"}, {"frequency_cm-1": 375, "symmetry": "A", "relative_intensity": 3, "raman_active": true, "kinetic_energy": "O 69%, V 16%", "motion": "stretches V–O"}, {"frequency_cm-1": 392, "symmetry": "A", "relative_intensity": 12, "raman_active": true, "kinetic_energy": "O 70%, V 21%", "motion": "stretches V–O"}, {"frequency_cm-1": 395, "symmetry": "A", "relative_intensity": 18, "raman_active": true, "kinetic_energy": "O 71%, V 19%", "motion": "stretches V–O"}, {"frequency_cm-1": 410, "symmetry": "A", "relative_intensity": 6, "raman_active": true, "kinetic_energy": "O 72%, V 23%", "motion": "stretches V–O"}, {"frequency_cm-1": 413, "symmetry": "A", "relative_intensity": 4, "raman_active": true, "kinetic_energy": "O 60%, V 30%", "motion": "stretches V–O"}, {"frequency_cm-1": 419, "symmetry": "A", "relative_intensity": 21, "raman_active": true, "kinetic_energy": "O 58%, V 36%", "motion": "stretches V–O"}, {"frequency_cm-1": 437, "symmetry": "A", "relative_intensity": 19, "raman_active": true, "kinetic_energy": "O 64%, V 30%", "motion": "stretches V–O"}, {"frequency_cm-1": 444, "symmetry": "A", "relative_intensity": 43, "raman_active": true, "kinetic_energy": "O 61%, V 36%", "motion": "stretches V–O"}, {"frequency_cm-1": 473, "symmetry": "A", "relative_intensity": 0, "raman_active": true, "kinetic_energy": "O 74%, V 23%", "motion": "stretches V–O"}, {"frequency_cm-1": 545, "symmetry": "A", "relative_intensity": 2, "raman_active": true, "kinetic_energy": "O 77%", "motion": "bends BO₃ groups"}, {"frequency_cm-1": 556, "symmetry": "A", "relative_intensity": 1, "raman_active": true, "kinetic_energy": "O 81%", "motion": "bends BO₃ groups"}, {"frequency_cm-1": 583, "symmetry": "A", "relative_intensity": 0, "raman_active": true, "kinetic_energy": "O 86%", "motion": "bends BO₃ groups"}, {"frequency_cm-1": 592, "symmetry": "A", "relative_intensity": 0, "raman_active": true, "kinetic_energy": "O 84%", "motion": "bends BO₃ groups"}, {"frequency_cm-1": 616, "symmetry": "A", "relative_intensity": 2, "raman_active": true, "kinetic_energy": "O 84%", "motion": "bends BO₃ groups"}, {"frequency_cm-1": 625, "symmetry": "A", "relative_intensity": 18, "raman_active": true, "kinetic_energy": "B 62%, O 37%", "motion": "bends BO₃ groups"}, {"frequency_cm-1": 636, "symmetry": "A", "relative_intensity": 3, "raman_active": true, "kinetic_energy": "O 78%, B 19%", "motion": "bends BO₃ groups"}, {"frequency_cm-1": 645, "symmetry": "A", "relative_intensity": 5, "raman_active": true, "kinetic_energy": "O 70%, B 27%", "motion": "bends BO₃ groups"}, {"frequency_cm-1": 650, "symmetry": "A", "relative_intensity": 1, "raman_active": true, "kinetic_energy": "O 72%, B 26%", "motion": "bends BO₃ groups"}, {"frequency_cm-1": 679, "symmetry": "A", "relative_intensity": 2, "raman_active": true, "kinetic_energy": "B 53%, O 46%", "motion": "bends BO₃ groups"}, {"frequency_cm-1": 695, "symmetry": "A", "relative_intensity": 6, "raman_active": true, "kinetic_energy": "B 65%, O 34%", "motion": "bends BO₃ groups"}, {"frequency_cm-1": 696, "symmetry": "A", "relative_intensity": 1, "raman_active": true, "kinetic_energy": "B 55%, O 43%", "motion": "bends BO₃ groups"}, {"frequency_cm-1": 926, "symmetry": "A", "relative_intensity": 4, "raman_active": true, "kinetic_energy": "O 96%", "motion": "stretches B–O"}, {"frequency_cm-1": 944, "symmetry": "A", "relative_intensity": 6, "raman_active": true, "kinetic_energy": "O 94%", "motion": "stretches B–O"}, {"frequency_cm-1": 959, "symmetry": "A", "relative_intensity": 4, "raman_active": true, "kinetic_energy": "O 96%", "motion": "stretches B–O symmetrically"}, {"frequency_cm-1": 987, "symmetry": "A", "relative_intensity": 3, "raman_active": true, "kinetic_energy": "O 98%", "motion": "stretches B–O symmetrically"}, {"frequency_cm-1": 1084, "symmetry": "A", "relative_intensity": 100, "raman_active": true, "kinetic_energy": "B 76%, O 22%", "motion": "stretches B–O antisymmetrically"}, {"frequency_cm-1": 1101, "symmetry": "A", "relative_intensity": 27, "raman_active": true, "kinetic_energy": "B 72%, O 27%", "motion": "stretches B–O antisymmetrically"}, {"frequency_cm-1": 1129, "symmetry": "A", "relative_intensity": 45, "raman_active": true, "kinetic_energy": "B 69%, O 30%", "motion": "stretches B–O antisymmetrically"}, {"frequency_cm-1": 1177, "symmetry": "A", "relative_intensity": 53, "raman_active": true, "kinetic_energy": "B 72%, O 27%", "motion": "stretches B–O antisymmetrically"}, {"frequency_cm-1": 1226, "symmetry": "A", "relative_intensity": 32, "raman_active": true, "kinetic_energy": "B 72%, O 28%", "motion": "stretches B–O antisymmetrically"}, {"frequency_cm-1": 1287, "symmetry": "A", "relative_intensity": 12, "raman_active": true, "kinetic_energy": "B 73%, O 27%", "motion": "stretches B–O antisymmetrically"}, {"frequency_cm-1": 1298, "symmetry": "A", "relative_intensity": 55, "raman_active": true, "kinetic_energy": "B 73%, O 27%", "motion": "stretches B–O antisymmetrically"}, {"frequency_cm-1": 1322, "symmetry": "A", "relative_intensity": 16, "raman_active": true, "kinetic_energy": "B 71%, O 29%", "motion": "stretches B–O antisymmetrically"}]}, "structure": {"cell": {"a": 6.04, "b": 6.106, "c": 6.133, "alpha": 103.89, "beta": 104.14, "gamma": 103.39}, "sites": [["Sr", "1a", 0, 0, 0], ["V", "1a", 0.4442, 0.9957, 0.5535], ["V", "1a", 0.5565, 0.4377, 0.9946], ["V", "1a", 0.9946, 0.544, 0.443], ["B", "1a", 0.0586, 0.4969, 0.938], ["B", "1a", 0.5, 0.9352, 0.0574], ["B", "1a", 0.5017, 0.4968, 0.503], ["B", "1a", 0.9418, 0.0525, 0.4983], ["O", "1a", 0.0278, 0.6155, 0.7806], ["O", "1a", 0.0888, 0.9073, 0.494], ["O", "1a", 0.2336, 0.3874, 0.9733], ["O", "1a", 0.3524, 0.6342, 0.4968], ["O", "1a", 0.3898, 0.9741, 0.2243], ["O", "1a", 0.5, 0.0802, 0.9104], ["O", "1a", 0.5034, 0.3525, 0.6486], ["O", "1a", 0.6143, 0.7681, 0.0246], ["O", "1a", 0.649, 0.4967, 0.3612], ["O", "1a", 0.7759, 0.0187, 0.6116], ["O", "1a", 0.9058, 0.4814, 0.0757], ["O", "1a", 0.9709, 0.2189, 0.3859]], "relaxed_in": "r²SCAN+U (U = 1 eV on V)", "starting_structure": "a calculated one from the Alexandria database"}, "ground_state": {"method": "r²SCAN+U", "program": "dft", "energy_above_hull_meV_per_atom": 43, "magnetic_order": "ferromagnetic"}, "notes_on_the_results": {"notes": ["In r²SCAN+U the gap is under 0.3 eV, so the crystal was relaxed again in PBEsol+U, with a U of 2.4 eV on V. These results are for that crystal, and the structure that is given is the one from which it began. The new cell is 0.4% smaller, and its gap on the k-mesh is 0.33 eV.", "The Born charges, as means over directions and each element's atoms, are 2.66 for Sr, 3.99 for V, 2.78 for B and −2.15 for O. A line's dipole needn't follow from the mean Born charges, since their principal values run from 1.58 to 6.99 for V, from 0.73 to 5.02 for B and from −5.85 to 0.35 for O.", "The remaining notes are on the crystal's structure and ground state.", "The crystal's relaxation began in space group R32 with 20 atoms in the primitive cell, and didn't keep that symmetry."]}, "run_times": {"this_property": ["PBEsol+U single point, 4 runs (20 atoms, spin-polarised): from 16 s (3×3×3 k-mesh, light settings) to 57 s (48 k-points) on 4 vCPUs (Intel Xeon), summing to 2.3 min.", "PBEsol+U single point (20 atoms, 6×6×6 k-mesh, spin-polarised): 55 s on 16 vCPUs (Intel Xeon).", "PBEsol+U search for the lowest filling of the orbitals, 2 runs (20 atoms, 18 k-points, spin-polarised, light settings): 30 s to 2.4 min each on 4 vCPUs (Intel Xeon).", "PBEsol+U relaxation, 2 runs (20 atoms, spin-polarised): 52 s (100 k-points, 15 steps) and 71 s (210 k-points, 2 steps) on 16 vCPUs.", "PBEsol+U single point with band energies, 2 runs (20 atoms, 210 k-points, spin-polarised): 18 s (bands at 45 k-points) and 32 s (bands at 366 k-points) on 16 vCPUs (AMD EPYC).", "PBEsol+U DFPT Γ-point phonons, permittivity and Born charges with their ground state (20 atoms, 210 k-points, 288-point k-mesh for the field's response in a reduced basis, spin-polarised): 1.9 h on 16 vCPUs (AMD EPYC).", "Together these used 32 vCPU-hours."]}}